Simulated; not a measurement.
{"formula": "TiMo2B2", "space_group": "P4/mbm", "property": "orbital make-up of the electronic states", "method": {"name": "r²SCAN, with Löwdin's projections of the states", "program": "our DFT code", "known_error": "In our tests on 61 crystals, our DFT code and VASP agreed within 0.05 eV on a centre and 1 point on a share nine times in ten, but another choice of orbitals often changes a share by 10 to 60% of itself, and typically moves a centre by 0.1 eV, or by 0.3 for an early metal's d and 0.7 for a metal's p."}, "notes": ["Our DFT code projects the states on free atoms' orbitals, made orthogonal by Löwdin's method, and our own script averages over energy, so counts and shares are approximate.", "A shell's centre is the mean energy of the middle 80% of its filled states, over all its element's atoms, and its marks are the means around their 10% and 90% points. Its count includes its share of the bonds, so a formally empty shell has one too.", "Energies are from the Fermi level, and states are counted down to −17 eV. A shell may have gaps between its marks, so its centre is a mean and needn't be a level. Weight in a distant band can pull a mark far out, and the centre too.", "Densities of states are of both spins, and are converged to about 5%, except beside narrow peaks and in dips. Those at the Fermi level are averaged over about 0.1 eV, so beside a steep edge they take in its tail.", "The rest of the states lies in shells that aren't named, such as most elements' outer s, or in no orbital, as between the atoms. Most metals' empty p shells aren't projected on, so their neighbours' counts and shares take in part of that weight."], "structure": {"cell": {"a": 5.97, "c": 3.154}, "sites": [["Ti", "2a", 0, 0, 0], ["Mo", "4h", 0.1763, 0.6763, 0.5], ["B", "4g", 0.39, 0.89, 0]], "relaxed_in": "r²SCAN", "starting_structure": "a calculated one, made by putting other elements into a structure from the Materials Project or the Crystallography Open Database and relaxing it with the learned potential PET-OMat"}, "values": {"filled_shells": {"Ti 3d": {"electrons_per_atom": 2.8, "centre_eV": -2.56, "lower_mark_eV": -5.6, "upper_mark_eV": -0.9}, "Mo 4d": {"electrons_per_atom": 5.2, "centre_eV": -3.27, "lower_mark_eV": -6.7, "upper_mark_eV": -1.2}, "B 2p": {"electrons_per_atom": 2.5, "centre_eV": -4.34, "lower_mark_eV": -7.6, "upper_mark_eV": -2.2}}, "states_at_the_fermi_level_per_eV_per_atom": 0.21, "mean_states_per_eV_per_atom_in_ranges_from_the_fermi_level": {"−1.5 to 0 eV": 0.35, "−0.3 to 0 eV": 0.21, "0 to 0.3 eV": 0.27, "0 to 1.5 eV": 0.52}, "shares_at_the_fermi_level_percent": {"Mo 4d": 53, "Ti 3d": 36, "B 2p": 7, "the rest": 4}, "states_at_the_fermi_level_per_eV_per_atom_of_its_element": {"Ti 3d": 0.38, "Mo 4d": 0.29, "B 2p": 0.04}}, "ground_state": {"method": "r²SCAN", "program": "our DFT code", "energy_above_hull_meV_per_atom": 5, "magnetic_order": "none"}, "notes_on_the_results": {"notes": ["Within 1.5 eV of the Fermi level the density of states, per eV and atom and averaged over about 0.1 eV, is highest (0.79) at the upper end of that range. Within 1.5 eV of the Fermi level it is lowest (0.20) at −0.10 eV."]}, "run_times": {"this_property": ["Our DFT code, r²SCAN single point with density of states (10 atoms, 396 k-points, 2,541-point k-mesh for the density of states): 14 s on 16 vCPUs (AMD EPYC)."]}}